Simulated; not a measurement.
{"formula": "Mo5Al", "space_group": "C2/m", "property": "relaxed structure and formation energy", "method": {"name": "r²SCAN", "program": "dft", "known_error": "On alloys and other crystals with few anions or none in our tests, it missed measured formation enthalpies by 0.05 eV per atom and volumes by 1.5% on average. Its competing phases and elements may have used any of our builds. Put on one zero, their energies agreed within 0.13 meV per atom in nine of ten, but about one magnetic run in fifty ended in another state."}, "notes": ["A learned potential took the relaxation's first steps, and DFT finished it. No distortion of lower symmetry was looked for, except any that an order of spins or orbitals brings, so the crystal may be unstable against one.", "The hull is built from a list of measured and predicted phases of these elements, in the same method. Most of those were relaxed by a learned potential and then loosely by DFT, which in a few left the potential's cell as it was.", "In our tests the cohesive energies of 22 transition metals missed by 0.4 eV per atom on average, and a compound carries its elements' errors in proportion.", "The states at the Fermi level are averaged over about 0.1 eV.", "A label such as Mo1 counts that element's sites, in the structure's order.", "The formation energy is relative to bcc Mo and fcc Al.", "Our list of phases has no other structure of this formula, so none was compared."], "values": {"formation_energy_eV_per_atom": -0.082, "energy_above_hull_meV_per_atom": 89, "cohesive_energy_eV_per_atom": 5.37, "band_gap_eV": 0.0, "states_at_fermi_level_per_eV_per_atom": 0.53, "unenhanced_sommerfeld_coefficient_mJ_per_K2_per_mol_of_atoms": 1.24, "density_g_per_cm3": 9.07, "volume_Å3_per_atom": 15.47, "magnetic_order": "none", "dimensions_of_bonding": 3, "is_polar": false, "nearest_neighbours_Å": {"Mo–Mo": 2.67, "Mo–Al": 2.74}, "neighbours": {"Mo1": "12 Mo (8 at 2.71 to 2.74 and 4 at 3.10 to 3.15 Å) and 2 Al at 3.16 Å", "Mo2": "11 Mo (6 at 2.67 to 2.74 and 5 at 3.10 to 3.22 Å) and 3 Al (2 at 2.78 and 1 at 3.04 Å)", "Mo3": "12 Mo (6 at 2.67 to 2.71 and 6 at 3.10 to 3.22 Å) and 2 Al at 2.74 Å", "Al": "12 Mo at 2.74 to 3.16 Å and 2 Al at 3.15 Å"}, "lowest_mixture_of_other_formulas": [{"formula": "Mo3Al", "space_group": "Pm-3n", "share_of_atoms": 0.667, "formation_energy_eV_per_atom": -0.257, "structure_is_from": "the Materials Project"}, {"formula": "Mo", "share_of_atoms": 0.333}], "energy_above_that_mixture_meV_per_atom": 89}, "structure": {"cell": {"a": 9.868, "b": 3.148, "c": 6.313, "beta": 108.82}, "sites": [["Mo", "2a", 0, 0, 0], ["Mo", "4i", 0.3251, 0, 0.667], ["Mo", "4i", 0.3323, 0, 0.1612], ["Al", "2c", 0, 0, 0.5]], "relaxed_in": "r²SCAN", "before_relaxation": {"source": "a calculated one from the Alexandria database", "space_group": "C2/m", "cell": {"a": 9.906, "b": 3.159, "c": 6.343, "beta": 108.74}, "sites": [["Mo", "2a", 0, 0, 0], ["Mo", "4i", 0.3261, 0, 0.6668], ["Mo", "4i", 0.3325, 0, 0.1616], ["Al", "2c", 0, 0, 0.5]]}}, "notes_on_the_results": {"notes": ["No lower state came from starting with parallel spins."]}, "run_times": {"relaxation_and_ground_state": ["The learned potential PET-MAD, first guess at the structure, which DFT may not use (6 atoms): 13 s on 4 vCPUs (AMD EPYC).", "r²SCAN single point, 4 runs (6 atoms): from 6 s (120 k-points, spin-polarised) to 17 s (972 k-points) on 4 vCPUs (Intel Xeon), summing to 42 s.", "r²SCAN single point (6 atoms, 392 k-points, spin-polarised, light settings): 4 s on 16 vCPUs (AMD EPYC).", "r²SCAN relaxation (6 atoms, 480 k-points, 6 steps): 13 s on 4 vCPUs (Intel Xeon 6975P-C).", "r²SCAN single point with band energies (6 atoms, 525 k-points, bands at 614 k-points): 20 s on 4 vCPUs (AMD EPYC 9R45).", "Together these used 6.9 vCPU-minutes."]}}